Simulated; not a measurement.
{"formula": "ZnCO3", "space_group": "R-3c", "property": "the elastic constants, and the bulk, shear and Young's moduli", "method": {"name": "small strains, starting from the crystal as relaxed in r²SCAN+D3", "program": "our DFT code", "run_in": "r²SCAN+D3", "as_run": ["Our DFT code strained the relaxed crystal, in r²SCAN+D3."], "by_quantity": ["bulk modulus: r²SCAN+D3, Hill's mean"], "in_general": "The cell is strained slightly along each independent direction, its atoms are relaxed, and the elastic constants are read from the stresses, in the ground state's own method and magnetic order. The moduli are Hill's means for a dense polycrystal at 0 K. They say how a perfect crystal gives at first, and nothing of when it yields or breaks. Our DFT code, VASP or ABINIT gives the forces and stresses, and our own scripts fit the constants to them. Outside our DFT code they also relax the atoms, and they correct VASP's stress for its cutoff."}, "notes": ["Our DFT code strained the relaxed crystal, in r²SCAN+D3."], "values": {"bulk_modulus_in_GPa": 141, "shear_modulus_in_GPa": 60, "Young's_modulus_in_GPa": 158}, "structure": {"cell": {"a": 4.644, "c": 14.881}, "sites": [["Zn", "6b", 0, 0, 0], ["C", "6a", 0, 0, 0.25], ["O", "18e", 0.2766, 0, 0.25]], "relaxed_in": "r²SCAN+D3", "starting_structure": "a measured one from the Crystallography Open Database"}, "notes_on_the_results": {"notes": ["Elastic constants in GPa (atoms relaxed under strains of about 1%, x along a and y in the plane of a and b): C₁₁ = 277, C₁₂ = 123, C₁₃ = 88.1, C₃₃ = 169, C₄₄ = 47.7, C₁₄ = 10.8.", "A polycrystal, by Hill's mean: bulk modulus 141 GPa, shear modulus 60.1 GPa, Young's modulus 158 GPa, Poisson's ratio 0.31."]}, "run_times": {"this_calculation": ["Our DFT code, r²SCAN+D3 relaxation in a fixed cell for the elastic constants, 4 runs (10 atoms, 200 k-points): from 7 s (4 steps) to 22 s (6 steps) on 16 vCPUs, summing to 60 s."]}}